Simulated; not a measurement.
{"fragment": "Al(CH3)2", "formula": "AlC2H6", "covered_by": "Cl*, 12 in the cell, or 8.8 a nm²", "face": "γ-TiAl(110)", "about": "Part of a network of reactions for the thermal atomic layer deposition of TiAl on itself. The slab was cut from the crystal at rev-vdW-DF2's lattice (a = 2.808, c = 4.064 Å), and is 8.4 Å thick, with its lowest 57% of atoms held and Al outermost. Its indices are those of the usual four-atom cell, whose a is √2 times that one. In rev-vdW-DF2 it had the lowest surface energy, by only 1 to 3%, of 8 endings of 5 low-index faces that aren't polar, each in its smallest cell, at chemical potentials midway between those of the film's equilibria with its two neighbouring solids. In rev-vdW-DF2's tests of this slab with Cl, CO and an adatom, a finer k-mesh than the energies' moved an energy of adsorption by up to 0.02 eV (1.3%), a wider cell (where the site was the same) by 0.02 eV (1.4%), and more held layers by 0.09 eV (6.0%), where the percentages are of those energies' mean size. The film is taken to be this form of the crystal, though it may grow in another, or be amorphous. The clean slab has no moment in rev-vdW-DF2, but r²SCAN+rVV10 has a magnetic state that is 5 meV an atom lower, which isn't used.", "method": "Plane-wave PAW DFT in our DFT code. rev-vdW-DF2 made the structures and vibrations, from starts that learned potentials proposed, and r²SCAN+rVV10, optB88-vdW and RPBE are single points on those structures. optB88-vdW is close kin to rev-vdW-DF2, so their agreement shows little. RPBE has no dispersion, so it binds large fragments too weakly, to the slab and to each other. A star marks what is adsorbed. Energies are electronic, with no zero-point energy unless they say so. PET-MAD ran with D3 dispersion. The slab is Al48Ti36, with its lowest 48 atoms held, in a cell of 1.37 nm² by 27.5 Å, with a dipole correction. Its k-mesh is 2×2 shifted for structures and 3×3 for energies, which are extrapolated from a Gaussian smearing of 0.2 eV. Each energy had a search for lower electronic states. rev-vdW-DF2's also tested for a magnet, and the other methods have spin only where it found one. In a bond or a structure the slab's atoms are marked (s) and the layer's (l), and z is from the slab's highest atom under the layer alone. Atoms count as bonded within 1.22 times the sum of their covalent radii plus 0.1 Å, and hollows of different stacking aren't told apart. Wavenumbers are with the slab held still, so by the reduced mass the stretch of a bond to one of its atoms is too low, by up to about half where that atom is much the lighter. The layer is held still too, so the stretch of a heavy atom's bond to one of its light atoms can be several times too low. The layer's copies are spectators, and whatever the equation names is added to them. Every structure has that same count, which stay whole on the slab but are arranged anew, and its energy is taken against the layer alone, as its own search arranged it, which needn't be the lowest way. What is added can squeeze the spectators into the rest of a small cell, which can cost more than on a wide face at this coverage. Only a metal atom that is added, bare or in a complex, may bond to spectators, and not if one of its ligands is their like. Any other bond to one counts as another species, and so as another step. Whether such a layer would form, or last at a process's temperature, isn't tested here.", "the_layer_alone_in_rev-vdW-DF2": {"copies_by_their_bonds": {"Cl to 2 Al": 4, "Cl to 1 Al": 4, "Cl to 1 Al and 2 Ti": 2, "Cl to 2 Al and 2 Ti": 2}, "it_rebuilds_the_face": "It moves atoms of the slab by up to about 1.4 Å."}, "known_errors": ["Against 9 binding energies of H, O and small molecules on Ru, Rh and Ir, derived from measurements, the mean absolute error was 0.33 eV (29% of the mean size) in rev-vdW-DF2, 0.49 (43%) in r²SCAN+rVV10, 0.33 (29%) in optB88-vdW and 0.29 (25%) in RPBE. In rev-vdW-DF2, all of them were too strong. RPBE's error is mostly that of NH₃ and two alkanes, which it binds too weakly or not at all. In rev-vdW-DF2, 7 differences between them of over 0.2 eV (0.61 on average) were 25% off, and 100% had the right sign. So rev-vdW-DF2 missed our pass mark (0.2 eV and 25%, with differences under 50% off and 85% right in sign). Trends between faces are barely tested. No measured case had a halogen, a precursor or a large ligand, or was on Mo or a compound.", "In all 26 whole reactions that were checked against tabulated enthalpies (of metal halides, carbonyls and RuO₄), all four methods put the way from the gaseous precursor to the film too far uphill, by a mean 1.6 to 1.9 eV a molecule (47% to 57% of the mean size). Their spread doesn't show this error, and how it's shared among the steps is unknown.", "That check is of clean faces. Among spectators only two values were checked, water's binding among O on Ru and CO's barrier to burning among O on Rh (with 0.44 of a layer, against the measured 0.5), and the mean absolute error was 0.18 eV (20% of the mean size) in rev-vdW-DF2, 0.33 (37%) in r²SCAN+rVV10, 0.18 (21%) in optB88-vdW and 0.27 (30%) in RPBE. These are too few for a pass.", "A lower arrangement may exist. A fragment that is no step's reactant has seldom had such a start.", "Of 161 random states and tops on covered faces, a search twice as long from another seed found one lower by over 0.1 eV for 29 (18%), by 1.12 eV at most, and only a higher one for 25. It found one for 1 of the 2 that had none.", "In 14 random cases with no spin in the narrower cells, VASP's r²SCAN+rVV10 gave the saddles' heights over their two ends within 0.008 eV of this program's on average (1.0% of their mean size), and 0.04 eV at worst."], "search": "The learned potential PET-MAD relaxed 124 starts, and then 96 changes to the lowest. Some were set aside, as one of the slab's atoms left its site (23 starts); it broke up (2 starts); a spectator rose out of contact with the slab (1 start). Another learned potential relaxed the lowest again. DFT relaxed 5 of the proposed structures.", "reaction": "Al(solid) + 2 CH4(g) → Al(CH3)2* + H2(g)", "its_energy_eV": {"covered": {"rev-vdW-DF2": 0.6, "r²SCAN+rVV10": 0.75, "optB88-vdW": 0.38, "RPBE": 1.31, "range": "0.93 eV, 122% of their mean size (0.37 eV without RPBE)", "signs": "agree"}, "clean": {"rev-vdW-DF2": 0.55, "r²SCAN+rVV10": 0.59, "optB88-vdW": 0.42, "RPBE": 1.12}}, "rise_from_the_clean_face_eV": {"rev-vdW-DF2": 0.05, "r²SCAN+rVV10": 0.16, "optB88-vdW": -0.04, "RPBE": 0.19, "range": "0.23 eV, 209% of their mean size (0.20 eV without RPBE)", "signs": "differ"}, "in_rev-vdW-DF2": {"bonded": "it lies clear of the slab; Al to a spectator's Cl (×2)", "bonded_on_the_clean_face": "Al to 4 Al and 1 Ti", "bonds_to_the_slab_Å": "none, and the nearest contact is 3.11 Å", "own_bonds_Å": {"Al1–C2": 1.96, "C2–H3": 1.1, "C2–H4": 1.1, "C2–H5": 1.1, "Al1–C6": 1.95, "C6–H7": 1.1, "C6–H8": 1.1, "C6–H9": 1.1}, "bader_charge_e": 0.85, "bader_charges_e": {"Al1": 2.29, "C2": -0.71, "H3": 0.0, "H4": 0.01, "H5": -0.03, "C6": -0.72, "H7": -0.0, "H8": 0.01, "H9": -0.0}, "work_function_eV": {"the_layer_alone": 5.04, "with_it": 4.94}, "wavenumbers_cm-1": "44 80 110 127 133 141 194 237 249 563 588 614 677 700 708 1185 1190 1390 1394 1400 1407 2923 2931 2988 3002 3003 3019", "to_the_nearest_spectators_Å": ["Al1–Cl(l) 2.31", "Al1–Cl(l) 2.31", "H8–Cl(l) 3.12"], "structure_Å": "Al1 0.00 0.00 3.18; C2 1.94 0.02 3.39; H3 2.26 0.89 4.00; H4 2.29 -0.89 3.91; H5 2.49 0.08 2.44; C6 -1.31 -0.03 4.62; H7 -1.19 -0.92 5.26; H8 -2.34 -0.03 4.23; H9 -1.20 0.85 5.28; Cl(l) -0.56 -1.68 1.71; Cl(l) -0.64 1.73 1.80; Cl(l) -4.18 -1.19 2.00"}, "notes": ["Al(CH3)2* is bound differently on the clean face (Al to 4 Al and 1 Ti), so the two faces' values are of unlike states."], "doubts": ["Some of these results are doubtful; see the notes after them."], "notes_on_the_results": {"doubts": ["Al(CH3)2*, with the layer, moves an atom of the slab by about 1.88 Å, so it doesn't simply lie on the face as that was cut.", "In rev-vdW-DF2 5 of 7 starts of Al(CH3)2* on the clean face didn't stay as they were. The lowest of those became Al(CH3)* + CH3*, 0.29 eV below the given state, which may be short-lived.", "The layer itself may not last. In rev-vdW-DF2 a structure of it in which one of the slab's atoms left its site lay 0.17 eV lower, and was set aside."]}, "run_times": ["a search for a fragment's layers with the learned potential PET-MAD (108 atoms): 5,760 s on 16 vCPUs (AMD EPYC).", "anneals by molecular dynamics, and relaxations with a learned potential, and not DFT (96 atoms): 136 s on one shared H100.", "relaxations with a learned potential, and not DFT, 2 runs (96 to 105 atoms): 2 to 4 s each on one shared H100.", "rev-vdW-DF2 relaxation of a slab in our DFT code, 10 runs (96 to 105 atoms): 104 to 466 s each on 16 vCPUs (AMD EPYC, Intel Xeon).", "rev-vdW-DF2 single point on a slab in our DFT code, with a search for lower electronic states, 6 runs (96 to 105 atoms): 36 to 460 s each on 16 vCPUs (AMD EPYC, Intel Xeon).", "a search for a fragment's poses with the learned potential PET-MAD (93 atoms): 303 s on 16 vCPUs (AMD EPYC).", "a search for a fragment's poses among spectators with the learned potential PET-MAD (105 atoms): 1,797 s on 16 vCPUs (Intel Xeon).", "r²SCAN+rVV10 single point on a slab in our DFT code, with a search for lower electronic states, 3 runs (96 to 105 atoms): 183 to 523 s each on 16 vCPUs (AMD EPYC, Intel Xeon).", "optB88-vdW single point on a slab in our DFT code, with a search for lower electronic states, 3 runs (96 to 105 atoms): 49 to 137 s each on 16 vCPUs (AMD EPYC, Intel Xeon).", "RPBE single point on a slab in our DFT code, with a search for lower electronic states, 3 runs (96 to 105 atoms): 36 to 54 s each on 16 vCPUs (AMD EPYC).", "rev-vdW-DF2 force constants of an adsorbate by finite differences in our DFT code, 2 runs (105 atoms): 363 to 746 s each on 16 vCPUs (AMD EPYC)."]}